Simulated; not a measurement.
{"formula": "Hf", "space_group": "Im-3m", "property": "thermal expansion", "method": {"name": "harmonic phonons by finite displacements in r²SCAN", "program": "Our DFT code for the forces and phonopy 4.13 for the interpolation, with our own scripts for the force constants and sums", "known_error": "In our tests of r²SCAN, 11 of 136 crystals with a measured structure had an imaginary mode, and in 7 crystals whose lowest mode was at 20i to 73i cm⁻¹, VASP's lay within 9 cm⁻¹ of it."}, "notes": ["The electrons are smeared by 0.15 eV, which weakens any anomaly that comes from the Fermi surface.", "In a metal an imaginary mode can depend on the functional: in our test on a compound without moments, one of about 70i cm⁻¹ in r²SCAN was a real 75 in PBEsol.", "The k-points can move a metal's low modes far: in our tests a denser mesh raised one by half in one metal, and made a large imaginary one real in another.", "The values leave out spin–orbit coupling.", "The remaining notes are on the crystal's structure and ground state.", "A real form can lie above another if it is made at high pressure or temperature. DFT can also misrank two forms, as r²SCAN puts rutile above anatase, and hcp Co above bcc."], "caution": "Some of these results are doubtful; see the notes after them.", "values": {"mean_linear_expansion_at_300_K_1e-6_per_K": null}, "structure": {"cell": {"a": 3.539}, "sites": [["Hf", "2a", 0, 0, 0]], "relaxed_in": "r²SCAN", "starting_structure": "a calculated one from the Materials Project"}, "ground_state": {"method": "r²SCAN", "program": "our DFT code", "energy_above_hull_meV_per_atom": 208, "magnetic_order": "none"}, "notes_on_the_results": {"notes": ["No expansion was calculated, since the quasi-harmonic approximation needs every phonon to be real.", "The imaginary modes weren't calculated again with more k-points, although too few can make one where the bands are steep.", "There are imaginary modes at 4 of the 8 wavevectors that were calculated. The lowest calculated mode is 103i cm⁻¹ at N. It moves the atoms mostly across the wavevector. So the crystal, as calculated, would distort at 0 K, unless zero-point motion prevents it. Heat can make such a structure stable, which harmonic phonons can't show.", "The remaining notes are on the crystal's structure and ground state.", "Another structure of this formula, a measured one (COD 1539076) in space group P6_3/mmc, lies 208 meV per atom below the crystal."]}, "run_times": {"this_property": ["Our DFT code, r²SCAN single point, 4 runs: from 5 s (1 atom, 24×24×24 k-mesh) to 31 s (2 atoms, 6,912 k-points) on 4 vCPUs (AMD EPYC), summing to 49 s.", "Our DFT code, r²SCAN single point, 7 runs: from 23 s (2 atoms, 6,912 k-points) to 74 s (4 atoms, 3,456 k-points) on 16 vCPUs (AMD EPYC), summing to 5.7 min.", "phonopy, phonon spectrum and thermal properties from given force constants (1 atom): 2 s on 4 vCPUs (Intel Xeon).", "phonopy, phonon density of states from given force constants (1 atom): 2 s on 4 vCPUs (Intel Xeon).", "Together these used 95 vCPU-minutes."]}}